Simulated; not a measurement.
{"material": "amorphous Fe₆₆Co₂₃P₁₁", "nominal_atomic_percent": {"Co": 23.0, "Fe": 66.0, "P": 11.0}, "how_its_cells_were_made": "The learned potential PET-OMat-S 1.0 cooled 4 melts of about 100 atoms (starting temperature 1600 to 2000 K) at 18 to 22 K/ps, with its pressure corrected to DFT's, to 45% of their starting temperature, and then to 300 K in a few ps. VASP, in r²SCAN at one k-point, with collinear spin from a ferromagnetic start, then relaxed each glass's atoms and volume at 0 K. So fast a quench leaves more disorder than a real glass has, and the composition may really crystallise or unmix.", "cell": "Number 4 of 4. One cell's values scatter about the glass's.", "atoms_in_the_cell": {"Co": 23, "Fe": 66, "P": 11}, "structure": {"method": "A learned potential's quench, relaxed in r²SCAN by VASP.", "cubic_cell_side_angstrom": 10.569, "positions_angstrom": {"Co": [[5.16, 5.05, 6.74], [0.5, 3.78, 1.69], [8.04, 8.84, 10.44], [3.91, 6.62, 9.96], [8.62, 0.97, 10.48], [1.38, 5.36, 6.65], [0.72, 1.22, 1.08], [6.05, 9.44, 5.52], [8.84, 10.11, 8.61], [0.44, 7.76, 6.81], [5.62, 7.75, 3.65], [9.06, 6.41, 6.86], [8.07, 10.21, 1.79], [1.45, 4.94, 3.68], [0.5, 0.94, 9.23], [3.97, 9.08, 9.16], [5.09, 3.14, 8.46], [6.78, 1.15, 8.93], [5.52, 5.45, 4.16], [10.46, 5.3, 10.42], [6.85, 8.2, 1.82], [1.27, 0.73, 5.16], [9.84, 7.94, 8.88]], "Fe": [[2.2, 9.22, 6.16], [7.1, 2.95, 7.01], [5.66, 10.11, 3.11], [6.91, 7.11, 5.74], [2.79, 7.27, 7.6], [3.35, 9.02, 3.97], [10.01, 2.89, 10.33], [10.19, 0.04, 2.91], [0.74, 3.72, 8.38], [0.42, 8.91, 4.42], [10.22, 9.83, 0.29], [3.07, 2.8, 6.74], [2.7, 0.41, 7.7], [1.54, 9.15, 1.86], [7.6, 4.75, 5.26], [10.54, 10.26, 7.03], [2.67, 2.35, 9.33], [8.07, 6.47, 0.46], [7.62, 6.08, 3.07], [7.94, 8.75, 4.03], [2.68, 2.61, 1.49], [8.7, 4.81, 9.03], [9.49, 4.14, 6.76], [6.0, 10.23, 0.2], [9.42, 8.19, 2.22], [8.65, 8.71, 6.51], [9.75, 6.61, 4.59], [7.78, 0.68, 3.83], [0.66, 2.28, 3.4], [0.92, 3.43, 5.5], [3.43, 6.69, 3.25], [9.15, 2.11, 2.18], [2.24, 5.93, 1.25], [4.05, 4.41, 0.13], [9.11, 2.02, 8.13], [3.95, 4.37, 2.79], [6.04, 5.23, 9.58], [0.32, 7.52, 0.38], [6.1, 4.1, 1.61], [4.91, 2.08, 3.08], [2.55, 0.09, 0.05], [4.91, 2.19, 0.17], [6.44, 9.47, 8.15], [9.53, 4.16, 3.79], [4.22, 8.67, 1.47], [10.03, 5.85, 2.12], [2.41, 0.51, 2.97], [3.34, 4.86, 8.26], [4.3, 7.3, 5.58], [7.61, 7.33, 8.57], [5.9, 7.81, 10.21], [5.24, 1.06, 7.01], [7.74, 0.5, 6.56], [5.26, 7.14, 7.89], [5.2, 6.32, 1.52], [7.35, 3.12, 9.99], [1.26, 9.22, 8.82], [1.88, 7.03, 5.09], [5.09, 3.22, 5.3], [9.16, 2.19, 5.2], [3.76, 0.59, 5.16], [7.21, 3.16, 3.57], [2.85, 2.72, 4.22], [3.29, 4.99, 5.33], [8.47, 4.21, 1.3], [6.81, 1.68, 1.51]], "P": [[4.26, 0.55, 1.6], [9.45, 10.39, 5.07], [0.11, 5.95, 8.3], [1.8, 4.14, 10.42], [6.05, 1.2, 4.95], [0.94, 1.84, 7.18], [1.03, 7.2, 2.96], [2.46, 8.17, 10.5], [4.32, 9.29, 6.96], [7.19, 5.33, 7.46], [4.5, 0.71, 9.1]]}}, "density": {"method": "The volume that VASP's r²SCAN gave after the learned potential's quench.", "known_error": "Against 31 measured amorphous metals it was 3% high on average, and its root-mean-square error in a change was 9%.", "g_per_cm3": 7.57}}